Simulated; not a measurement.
{"formula": "CsGd2CuS4", "space_group": "Cmcm", "property": "relaxed structure and formation energy", "method": {"name": "r²SCAN+rVV10", "program": "dft"}, "notes": ["A learned potential took the relaxation's first steps, and DFT finished it. No distortion of lower symmetry was looked for, except any that an order of spins or orbitals brings, so the crystal may be unstable against one.", "The hull is built from a list of measured and predicted phases of these elements, in the same method. Most of those were relaxed by a learned potential and then loosely by DFT, which in a few left the potential's cell as it was.", "In our tests the cohesive energies of 22 transition metals missed by 0.4 eV per atom on average, and a compound carries its elements' errors in proportion.", "A label such as S1 counts that element's sites, in the structure's order.", "Our list of phases has no other structure of this formula, so none was compared.", "The gap in r²SCAN+rVV10 is typically 20 to 30% too narrow, by our tests.", "r²SCAN+rVV10 can choose the wrong magnetic order, or give one to a crystal that really has none."], "values": {"formation_energy_eV_per_atom": -1.901, "energy_above_hull_meV_per_atom": 0, "cohesive_energy_eV_per_atom": 5.13, "band_gap_eV": 1.2, "gap_is_direct": false, "least_direct_gap_eV": 1.22, "density_g_per_cm3": 5.43, "volume_Å3_per_atom": 24.42, "magnetic_order": "antiferromagnetic", "kind_of_order_is_decided_in_this_method": true, "net_moment_μB_per_formula_unit": 0.0, "dimensions_of_bonding": 3, "is_polar": false, "nearest_neighbours_Å": {"Cu–S": 2.33, "Gd–S": 2.72, "Cs–S": 3.32}, "neighbours": {"Cs": "8 S (2 at 3.32, 4 at 3.42 and 2 at 3.76 Å) and 3 Cu (2 at 3.77 and 1 at 3.85 Å) [1 more S at 4.39 Å]", "Gd": "6 S at 2.72 to 2.88 Å and 2 Cu at 3.34 Å [GdS₆ octahedron, angles 81 to 97°]", "Cu": "4 S (2 at 2.33 and 2 at 2.34 Å) and 4 Gd at 3.34 Å [CuS₄ tetrahedron, angles 106 to 118°]", "S1": "4 Gd at 2.88 Å and 2 Cs at 3.76 Å", "S2": "2 Cu at 2.34 Å (118° apart), 2 Gd at 2.72 Å and 2 Cs at 3.32 Å", "S3": "1 Cu at 2.33 Å, 3 Gd (2 at 2.73 and 1 at 2.78 Å) and 2 Cs at 3.42 Å"}, "lowest_mixture_of_other_formulas": [{"formula": "Cs2Gd4Cu4S9", "space_group": "C2/m", "share_of_atoms": 0.594, "formation_energy_eV_per_atom": -1.634, "structure_is_from": "OQMD"}, {"formula": "CsGdS2", "space_group": "R-3m", "share_of_atoms": 0.25, "formation_energy_eV_per_atom": -2.136, "structure_is_from": "the Materials Project"}, {"formula": "Gd2S3", "space_group": "Pnma", "share_of_atoms": 0.156, "formation_energy_eV_per_atom": -2.392, "structure_is_from": "the Materials Project"}], "energy_above_that_mixture_meV_per_atom": -23}, "structure": {"cell": {"a": 4.013, "b": 14.076, "c": 13.833}, "sites": [["Cs", "4c", 0, 0.1043, 0.25], ["Gd", "8f", 0, 0.3658, 0.0603], ["Cu", "4c", 0, 0.8308, 0.25], ["S", "4a", 0, 0, 0], ["S", "4c", 0, 0.4163, 0.25], ["S", "8f", 0, 0.2572, 0.6077]], "relaxed_in": "r²SCAN+rVV10", "before_relaxation": {"source": "a calculated one, made by putting other elements into a structure from the Materials Project or the Crystallography Open Database and relaxing it with the learned potential PET-OMat", "space_group": "Cmcm", "cell": {"a": 4.055, "b": 14.135, "c": 13.991}, "sites": [["Cs", "4c", 0, 0.1049, 0.25], ["Gd", "8f", 0, 0.3664, 0.0606], ["Cu", "4c", 0, 0.8312, 0.25], ["S", "4a", 0, 0, 0], ["S", "4c", 0, 0.4155, 0.25], ["S", "8f", 0, 0.2557, 0.6063]]}}, "notes_on_the_results": {"notes": ["Through its 6 S, Gd shares edges with 5 Gd and 2 Cu, and corners with 3 Gd (Gd–S–Gd 150 to 180°) and 1 Cu. Through its 4 S, Cu shares edges with 4 Gd, and corners with 2 Gd and 2 Cu (Cu–S–Cu 118°). That count leaves out Cs.", "The formation energy is relative to bcc Cs, ferromagnetic hcp Gd, fcc Cu and orthorhombic S₈.", "The relaxed crystal is itself among the listed phases, one from OQMD.", "The band gap is indirect, from a point near k = (0, 1, 0.39) to the zone-boundary point k = (0, 1, 0). At their nearest, the two edges' k-points lie 0.18 Å⁻¹ apart. The least direct gap lies at the zone-boundary point k = (0, 1, 0). Here k is in the reciprocal axes of the conventional cell."], "on_the_method": {"known_error": "On compounds with a large volume per atom in our tests, it missed measured formation enthalpies by 0.06 eV per atom and volumes by 1.7% on average. Its competing phases and elements may have used any of our builds. Put on one zero, their energies agreed within 0.13 meV per atom in nine of ten, but about one magnetic run in fifty ended in another state."}}, "run_times": {"relaxation_and_ground_state": ["r²SCAN+rVV10 single point, 6 runs (16 atoms, 24 k-points, spin-polarised): from 19 s (light settings) to 42 s on 4 vCPUs (Intel Xeon), summing to 2.9 min.", "r²SCAN+rVV10 single point, 11 runs (spin-polarised): from 10 s (32 atoms, 12 k-points, light settings) to 34 s (16 atoms, 96 k-points) on 16 vCPUs, summing to 3.4 min.", "r²SCAN+rVV10 relaxation (16 atoms, 24 k-points, spin-polarised, 5 steps): 47 s on 16 vCPUs (Intel Xeon).", "r²SCAN+rVV10 single point with band energies, 3 runs (16 atoms, 96 k-points, spin-polarised): from 15 s (bands at 9 k-points) to 50 s (bands at 60 k-points) on 16 vCPUs, summing to 1.8 min.", "Together these used 1.8 vCPU-hours."]}}